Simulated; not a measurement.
{"formula": "Y6AgAl3", "space_group": "P2_1/m", "property": "magnetic ground state among collinear orders", "method": {"name": "r²SCAN", "program": "dft", "known_error": "On metals with no moment on V to Ni or in an f shell in our tests, it told rightly whether a magnet has a net moment or is an antiferromagnet in 4 of 7, gave moments to 7 of 18 that have no magnetic order, and made weak magnets' moments several times too large. Its competing phases and elements may have used any of our builds. Put on one zero, their energies agreed within 0.13 meV per atom in nine of ten, but about one magnetic run in fifty ended in another state."}, "notes": ["The moments are spins alone, and a site's is that within a sphere whose radius is about 0.4 of its atom's shortest bond.", "A label such as Y1 counts that element's sites, in the structure's order.", "The polarisation is averaged over about 0.1 eV."], "caution": "Some of these results are doubtful; see the notes after them.", "values": {"magnetic_order": "ferromagnetic", "kind_of_order_is_decided_in_this_method": false, "net_moment_μB_per_formula_unit": 0.6, "magnetisation_T": 0.028, "site_moments_μB": {"Y1": 0.06, "Y3": 0.1, "Y4": 0.05, "Y5": 0.06}, "spin_polarisation_at_fermi_level_percent": 8, "list_of_orders": [{"order": "parallel spins", "energy_meV_per_magnetic_atom": 0}, {"order": "no moments", "energy_meV_per_magnetic_atom": 1.0}]}, "structure": {"cell": {"a": 9.127, "b": 5.157, "c": 11.462, "beta": 109.37}, "sites": [["Y", "2e", 0.0354, 0.25, 0.4134], ["Y", "2e", 0.2509, 0.25, 0.999], ["Y", "2e", 0.3681, 0.25, 0.3438], ["Y", "2e", 0.389, 0.25, 0.63], ["Y", "2e", 0.6635, 0.25, 0.1915], ["Y", "2e", 0.8421, 0.25, 0.8323], ["Ag", "2e", 0.547, 0.25, 0.9001], ["Al", "2e", 0.1108, 0.25, 0.7161], ["Al", "2e", 0.7294, 0.25, 0.5307], ["Al", "2e", 0.9729, 0.25, 0.1248]], "relaxed_in": "r²SCAN", "starting_structure": "a calculated one from the Alexandria database"}, "ground_state": {"method": "r²SCAN", "program": "dft", "energy_above_hull_meV_per_atom": 64}, "notes_on_the_results": {"notes": ["By their coarse meshes of k-points, the list's energies can be several meV off.", "The magnetic order is undecided, since the lowest states are too close to rank with confidence. One of them has no moments, and the values are for another. DFT often gives a metal weak moments that the real one lacks, so this one's may not be real.", "No state is clearly lower than this one, of those found from seven collinear starts. The list's distances and energies, per magnetic atom, are from rougher runs with fewer k-points, on the structure relaxed from parallel spins. With the full k-points, and relaxed only where that promised a gain, the best other state lies 0.8 meV per magnetic atom higher. One rougher run, whose opposed spins are slight within the atomic spheres, ended 0.3 meV per magnetic atom above parallel spins, and isn't counted among the other states. The atoms that count as magnetic here are 2/3 of the Y."]}}